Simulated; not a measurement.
{"formula": "C11H15N5O2", "space_group": "P-1", "property": "orbital make-up of the electronic states", "method": {"name": "r²SCAN+rVV10, with Löwdin's projections of the states", "program": "our DFT code", "known_error": "In our tests on 61 crystals, our DFT code and VASP agreed within 0.05 eV on a centre and 1 point on a share nine times in ten, but another choice of orbitals often changes a share by 10 to 60% of itself, and typically moves a centre by 0.1 eV, or by 0.3 for an early metal's d and 0.7 for a metal's p."}, "notes": ["Our DFT code projects the states on free atoms' orbitals, made orthogonal by Löwdin's method, and our own script averages over energy, so counts and shares are approximate.", "A shell's centre is the mean energy of the middle 80% of its filled states, over all its element's atoms, and its marks are the means around their 10% and 90% points. Its count includes its share of the bonds, so a formally empty shell has one too.", "Energies are from the valence-band top, and states are counted down to −12 eV. A shell may have gaps between its marks, so its centre is a mean and needn't be a level. Weight in a distant band can pull a mark far out, and the centre too.", "The shares of the highest filled and the lowest empty state are means over any states that are degenerate with them. Those within 0.3 eV can differ, since a flatter band nearby can outweigh that state.", "The rest of the states lies in shells that aren't named, such as most elements' outer s, or in no orbital, as between the atoms.", "The remaining notes are on the crystal's structure and ground state.", "In a crystal of molecules, the gap in r²SCAN+rVV10 was typically 35 to 45% narrower than by G₀W₀ in our tests."], "caution": "Some of these results are doubtful; see the notes after them.", "values": {"filled_shells": {"C 2p": {"electrons_per_atom": 2.6, "centre_eV": -5.4, "lower_mark_eV": -9.7, "upper_mark_eV": -2.1}, "H 1s": {"electrons_per_atom": 0.7, "centre_eV": -5.75, "lower_mark_eV": -10.4, "upper_mark_eV": -2.5}, "O 2p": {"electrons_per_atom": 4.7, "centre_eV": -4.25, "lower_mark_eV": -8.5, "upper_mark_eV": -1.3}, "N 2p": {"electrons_per_atom": 3.7, "centre_eV": -4.93, "lower_mark_eV": -10.6, "upper_mark_eV": -1.0}}, "shares_within_0.3_eV_of_the_valence_band_top_percent": {"N 2p": 58, "C 2p": 35, "H 1s": 5, "the rest": 2}, "shares_within_0.3_eV_of_the_conduction_band_bottom_percent": {"C 2p": 62, "N 2p": 31, "H 1s": 2, "O 2p": 1, "the rest": 5}, "shares_of_the_highest_filled_state_percent": {"N 2p": 64, "C 2p": 30, "H 1s": 5, "the rest": 1}, "shares_of_the_lowest_empty_state_percent": {"C 2p": 64, "N 2p": 29, "H 1s": 2, "O 2p": 1, "the rest": 5}}, "structure": {"cell": {"a": 7.024, "b": 9.157, "c": 9.133, "alpha": 102.24, "beta": 91.53, "gamma": 101.29}, "sites": [["C", "2i", 0.0138, 0.2206, 0.1051], ["C", "2i", 0.1486, 0.7449, 0.4391], ["C", "2i", 0.1433, 0.1505, 0.1731], ["C", "2i", 0.1758, 0.172, 0.8887], ["C", "2i", 0.2189, 0.6558, 0.3006], ["C", "2i", 0.2606, 0.6453, 0.882], ["C", "2i", 0.2824, 0.0947, 0.0848], ["C", "2i", 0.3164, 0.0584, 0.312], ["C", "2i", 0.3729, 0.5766, 0.7544], ["C", "2i", 0.3799, 0.5769, 0.3378], ["C", "2i", 0.4762, 0.5071, 0.2002], ["H", "2i", 0.0789, 0.2006, 0.4656], ["H", "2i", 0.0956, 0.5754, 0.2345], ["H", "2i", 0.1601, 0.7567, 0.7231], ["H", "2i", 0.1845, 0.1816, 0.7725], ["H", "2i", 0.1779, 0.5567, 0.9325], ["H", "2i", 0.2715, 0.7374, 0.2312], ["H", "2i", 0.2683, 0.4974, 0.6689], ["H", "2i", 0.3593, 0.725, 0.9718], ["H", "2i", 0.3197, 0.4873, 0.3967], ["H", "2i", 0.3772, 0.0251, 0.4065], ["H", "2i", 0.3662, 0.4291, 0.1176], ["H", "2i", 0.4445, 0.6673, 0.7011], ["H", "2i", 0.4553, 0.4026, 0.8547], ["H", "2i", 0.4905, 0.6591, 0.4166], ["H", "2i", 0.4899, 0.0147, 0.8545], ["O", "2i", 0.0405, 0.2622, 0.5653], ["O", "2i", 0.2588, 0.8185, 0.5478], ["N", "2i", 0.0368, 0.2315, 0.9612], ["N", "2i", 0.1263, 0.7231, 0.8204], ["N", "2i", 0.167, 0.1265, 0.3159], ["N", "2i", 0.3039, 0.1015, 0.9406], ["N", "2i", 0.3912, 0.036, 0.1755]], "relaxed_in": "r²SCAN+rVV10", "starting_structure": "a measured one from the Crystallography Open Database"}, "ground_state": {"method": "r²SCAN+rVV10", "program": "our DFT code", "energy_above_hull_meV_per_atom": 142, "magnetic_order": "none"}, "notes_on_the_results": {"notes": ["What a shell has below the lowest energy that is counted, as in the 2s bands of N, O and F, is left out, so its count can be short. That limit may run through a band here, so the marks and centres of H 1s and N 2p may depend on it.", "The remaining notes are on the crystal's structure and ground state.", "Its volume ends 6% smaller than in the measured structure from which it began. The calculation leaves out thermal and zero-point expansion."]}, "run_times": {"this_property": ["Our DFT code, r²SCAN+rVV10 single point with density of states (66 atoms, 36 k-points, 392-point k-mesh for the density of states): 2.6 min on 16 vCPUs (AMD EPYC)."]}}